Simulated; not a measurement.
{"formula": "Hf2Pt3Zn2", "space_group": "C2/m", "property": "Bader charges", "method": {"name": "r²SCAN, with Bader's analysis of the density", "program": "our DFT code", "known_error": "In our tests on over 100 crystals, our DFT code's and VASP's mean charges of an element differed by 0.01 e in the median, and by about 0.3 e at most, in perchlorates, where our DFT code's match a calculation with all the electrons."}, "notes": ["Sites are numbered by element in the order of the structure's list, and are given only where an element's atoms differ by 0.05 e or more.", "A Bader charge is not an oxidation state: in a salt it's usually smaller, and in an alloy it also counts how the atoms share the space.", "Our own script averages the atoms' charges, and gives any maximum of the density on a bond between two like atoms of a non-metal or metalloid to those atoms.", "Electrons between the atoms, as in an electride, count as an atom's unless the density has a maximum there.", "The values leave out spin–orbit coupling."], "structure": {"cell": {"a": 7.925, "b": 4.702, "c": 7.403, "beta": 119.82}, "sites": [["Hf", "4i", 0.4195, 0, 0.171], ["Pt", "2a", 0, 0, 0], ["Pt", "4i", 0.2013, 0, 0.7486], ["Zn", "4i", 0.1941, 0, 0.3983]], "relaxed_in": "r²SCAN", "starting_structure": "a calculated one from the Alexandria database"}, "values": {"mean_charges_e": {"Hf": 1.89, "Pt": -1.39, "Zn": 0.19}, "charges_of_unlike_sites_e": {"Pt1": -1.22, "Pt2": -1.47}, "mean_basin_volumes_Å3": {"Hf": 12.9, "Pt": 21.9, "Zn": 14.0}}, "ground_state": {"method": "r²SCAN", "program": "our DFT code", "energy_above_hull_meV_per_atom": 80, "magnetic_order": "none"}, "run_times": {"this_property": ["Our DFT code, r²SCAN single point with Bader charges (7 atoms, 768 k-points): 18 s on 16 vCPUs (AMD EPYC)."]}}